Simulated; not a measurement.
{"formula": "AgMg2WO6", "space_group": "P1", "property": "electric field gradients and quadrupole couplings", "method": {"name": "r²SCAN", "program": "dft", "known_error": "In our tests on 74 crystals, none a known magnet or with a U, 83 quadrupole couplings lay typically 10% from the measured ones, but small ones can be far off, and in four salts with nearly degenerate d orbitals Fe's Mössbauer splittings were mostly 1.6 to 3 times too large."}, "notes": ["The gradients are for atoms at rest. Vzz is the tensor's principal value of largest size. A coupling is the size of eQVzz/h, for the isotope's tabulated quadrupole moment Q (Stone, IAEA, INDC(NDS)-0833, 2021). A site's number counts its element's sites in the structure's order.", "Spin–orbit coupling is left out, which can move the gradients at and beside W. In our tests it moved some heavy elements' by next to nothing, and Bi's in Bi₂Se₃ by over half.", "We haven't compared a gradient at W with measurement, so the known error doesn't cover it.", "The gradients are those of the magnetic state, whose order, uneven filling of the orbitals or slight distortion can give a site a gradient or an asymmetry that the structure's symmetry forbids. Where it makes a site's atoms differ, the largest is given. An NQR line leaves out the hyperfine field of that order, which would split it.", "The remaining notes are on the crystal's structure and ground state.", "r²SCAN can choose the wrong magnetic order, or give one to a crystal that really has none."], "caution": "Some of these results are doubtful; see the notes after them.", "structure": {"cell": {"a": 5.146, "b": 5.293, "c": 5.548, "alpha": 62.98, "beta": 89.65, "gamma": 61.29}, "sites": [["Ag", "1a", 0, 0, 0], ["Mg", "1a", 0.28, 0.4323, 0.8562], ["Mg", "1a", 0.782, 0.4368, 0.3603], ["W", "1a", 0.4881, 0.0266, 0.4669], ["O", "1a", 0.0888, 0.2411, 0.1747], ["O", "1a", 0.2143, 0.2119, 0.6518], ["O", "1a", 0.4325, 0.4494, 0.1929], ["O", "1a", 0.5269, 0.6122, 0.6206], ["O", "1a", 0.664, 0.9146, 0.1799], ["O", "1a", 0.8561, 0.905, 0.6653]], "relaxed_in": "r²SCAN", "starting_structure": "a calculated one from the Materials Project"}, "values": {"sites": {"Ag": {"Vzz_1e21_V_per_m2": -11.4, "asymmetry": 0.42}, "Mg1": {"Vzz_1e21_V_per_m2": 1.06, "asymmetry": 0.43, "Vzz_axis": "towards a neighbouring O", "isotope": "25Mg", "quadrupole_coupling_size_MHz": 5.11, "highest_NQR_line_MHz": 1.48}, "Mg2": {"Vzz_1e21_V_per_m2": 1.35, "asymmetry": 0.25, "Vzz_axis": "at 78° to its shortest bond (to O)", "isotope": "25Mg", "quadrupole_coupling_size_MHz": 6.49, "highest_NQR_line_MHz": 1.92}, "W": {"Vzz_1e21_V_per_m2": -19.0, "asymmetry": 0.45}, "O1": {"Vzz_1e21_V_per_m2": 8.28, "asymmetry": 0.33, "isotope": "17O", "quadrupole_coupling_size_MHz": 5.13, "highest_NQR_line_MHz": 1.51}, "O2": {"Vzz_1e21_V_per_m2": 3.51, "asymmetry": 0.61, "isotope": "17O", "quadrupole_coupling_size_MHz": 2.17, "highest_NQR_line_MHz": 0.613}, "O3": {"Vzz_1e21_V_per_m2": 3.65, "asymmetry": 0.5, "isotope": "17O", "quadrupole_coupling_size_MHz": 2.26, "highest_NQR_line_MHz": 0.648}, "O4": {"Vzz_1e21_V_per_m2": -3.08, "asymmetry": 0.61, "isotope": "17O", "quadrupole_coupling_size_MHz": 1.91, "highest_NQR_line_MHz": 0.538}, "O5": {"Vzz_1e21_V_per_m2": 7.47, "asymmetry": 0.35, "isotope": "17O", "quadrupole_coupling_size_MHz": 4.62, "highest_NQR_line_MHz": 1.35}, "O6": {"Vzz_1e21_V_per_m2": 3.36, "asymmetry": 0.82, "isotope": "17O", "quadrupole_coupling_size_MHz": 2.08, "highest_NQR_line_MHz": 0.566}}}, "ground_state": {"method": "r²SCAN", "program": "dft", "energy_above_hull_meV_per_atom": 96, "magnetic_order": "ferromagnetic"}, "notes_on_the_results": {"notes": ["Where the asymmetry is near 1, Vzz's sign and axis say little.", "The remaining notes are on the crystal's structure and ground state.", "Learned potentials relaxed some other structures of this formula and put them higher, and DFT didn't calculate them, so one may still be lower.", "Without a U, the gap in r²SCAN of a compound with moments on an open d shell can be several times too narrow."]}, "run_times": {"this_property": ["r²SCAN single point with electric field gradients (10 atoms, 384 k-points, spin-polarised): 29 s on 16 vCPUs (AMD EPYC)."]}}